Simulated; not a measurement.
{"material": "AuSn₄", "family": "alloyed compounds of solder joints and wire bonds", "design": {"compound": "AuSn4", "pad_additive": "none", "pad_percent": 20, "solder_additive": "none", "solder_percent": 20}, "formula": "AuSn4", "started_from": "a measured structure of the plain compound (Journal of the Less Common Metals, 1984; Crystallography Open Database 1510307)", "space_group_of_that_start": "Aea2", "method": "r²SCAN, at 0 K, with the cell and atoms relaxed and without spin–orbit coupling", "check_against_measurements": {"summary": "For plain compounds the change of volume passed its check against diffraction, where differences between two missed by 1.6 percentage points (root mean square, 106 crystals), or 2.1 for those of Fe and Co (19). So did an additive's effect on it in alloys without Fe or Co, missing by 0.8 in 10 series. The heat was compared with calorimetry on 52 crystals, and on 11 additions, whose effects it missed by 3.7 kJ for each mole of atoms, against a bar of 2.5, and the energy above rivals is unchecked.", "properties": {"change of volume": {"bar": "missed, with an error in an additive's effect of 1.01 percentage points in alloys with Fe or Co, the only ones that missed, against a bar of 1 and 1.7 for predicting no change", "least_change_taken_as_resolved": "2.2 percentage points"}, "heat of reaction": {"bar": "missed, with an error in a change of 11 kJ for each mole of atoms, against a bar of 8 and 27 for predicting no change", "least_change_taken_as_resolved": "11.1 kJ/mol of atoms"}}}, "warnings": "The compound is in the lowest of the ordered structures that were tried, which isn't always the one that is known, and it may form only when hot or under pressure. Most measured compounds of Cu, Ni, Fe and Co give out more heat than is calculated, so a positive heat needn't mean that one doesn't form. The rivals are the elements and a list of binary compounds, calculated in the same way, with no solid solutions or ternary compounds. Phonons aren't tested.", "volume_change_on_forming_from_the_solid_elements_percent": -0.19, "heat_of_formation_kJ_per_mole_of_atoms": -6.92, "energy_above_its_rivals_kJ_per_mole_of_atoms": 3.0, "rivals_lowest_mixture_by_shares_of_the_atoms": {"Sn": 0.4, "AuSn2": 0.6}, "largest_move_of_an_atom_on_relaxing_angstrom": 0.1, "largest_strain_of_the_cells_shape_percent": 1.4, "passes_the_test_of_stability": true, "test_of_stability": "On relaxing, no atom moves by over 0.6 Å and the cell's shape strains by at most 12%. The crystal also lies at most 5 kJ for each mole of atoms above its rivals, or, if the compound without additives already lies above its own rivals, at most 5 kJ more than that.", "volume_cubic_angstrom_per_atom": 25.509, "density_g_per_cm3": 8.746, "structure_before_relaxing": {"cell_angstrom": [[6.512, 0.0, 0.0], [0.0, 3.258, 5.8535], [0.0, -3.258, 5.8535]], "symbols": ["Au", "Au", "Sn", "Sn", "Sn", "Sn", "Sn", "Sn", "Sn", "Sn"], "fractional_positions": [[0.0, 0.0, -0.0], [0.5, 0.5, 0.5], [0.1639, 0.5397, 0.2187], [0.8361, 0.2187, 0.5397], [0.3361, 0.0397, 0.7187], [0.6639, 0.7187, 0.0397], [0.1688, 0.4767, 0.8051], [0.8312, 0.8051, 0.4767], [0.3312, 0.9767, 0.3051], [0.6688, 0.3051, 0.9767]]}, "structure_after_relaxing": {"cell_angstrom": [[6.5255, 0.0, -0.0], [0.0, 3.2636, 5.9889], [0.0, -3.2636, 5.9889]], "symbols": ["Au", "Au", "Sn", "Sn", "Sn", "Sn", "Sn", "Sn", "Sn", "Sn"], "fractional_positions": [[0.0, 0.00803, 0.00803], [0.5, 0.50803, 0.50803], [0.16608, 0.54354, 0.21034], [0.83392, 0.21034, 0.54354], [0.33392, 0.04354, 0.71034], [0.66608, 0.71034, 0.04354], [0.16608, 0.47253, 0.80576], [0.83392, 0.80576, 0.47253], [0.33392, 0.97253, 0.30576], [0.66608, 0.30576, 0.97253]]}, "unused_percentage": "Where the design's additive is \"none\", nothing is added, and the percentage beside it has no effect.", "run_times": ["r²SCAN relaxation of the cell, 2 runs (10 atoms): 80 to 88 s each on 16 vCPUs (AMD EPYC, Intel Xeon).", "r²SCAN bands in the DFT code (10 atoms): 25 s on 16 vCPUs (Intel Xeon)."]}